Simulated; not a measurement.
{"formula": "C20H28N2O4", "space_group": "P-1", "property": "spin–orbit splittings at the band edges", "method": {"name": "r²SCAN with spin–orbit coupling", "program": "dft", "known_error": "In our tests on 11 semiconductors with no atom heavier than tellurium, r²SCAN's split-off energies were typically 5% under the measured ones (in Carrier and Wei, arXiv:cond-mat/0403409), while its gaps are usually too narrow, and its spin splittings have had only one test against measurement (Sakano et al., arXiv:1205.3005)."}, "notes": ["The bands, and so the gap, were made self-consistent with spin–orbit coupling, with no atom moved.", "The crystal has an inversion, which with time reversal keeps every level twofold, so no band's spins are split.", "Coordinates of k are in the reciprocal axes of the conventional cell.", "The remaining notes are on the crystal's structure and ground state.", "In a crystal of molecules, the gap in r²SCAN+rVV10 was typically 35 to 45% narrower than by G₀W₀ in our tests."], "structure": {"cell": {"a": 4.871, "b": 5.645, "c": 16.38, "alpha": 94.31, "beta": 88.6, "gamma": 96.63}, "sites": [["C", "2i", 0.0105, 0.2015, 0.2121], ["C", "2i", 0.0582, 0.409, 0.1761], ["C", "2i", 0.0854, 0.5864, 0.578], ["C", "2i", 0.0935, 0.2936, 0.4644], ["C", "2i", 0.0904, 0.2974, 0.9112], ["C", "2i", 0.1403, 0.5021, 0.8739], ["C", "2i", 0.1813, 0.378, 0.5428], ["C", "2i", 0.2093, 0.1085, 0.2648], ["C", "2i", 0.2884, 0.1991, 0.9633], ["C", "2i", 0.3845, 0.2466, 0.5838], ["H", "2i", 0.1102, 0.8072, 0.0974], ["H", "2i", 0.1518, 0.6591, 0.6383], ["H", "2i", 0.1876, 0.9059, 0.7955], ["H", "2i", 0.1667, 0.1328, 0.4352], ["H", "2i", 0.318, 0.0154, 0.9416], ["H", "2i", 0.2557, 0.5181, 0.185], ["H", "2i", 0.2096, 0.234, 0.7002], ["H", "2i", 0.3407, 0.6088, 0.8805], ["H", "2i", 0.2093, 0.191, 0.0264], ["H", "2i", 0.4537, 0.4772, 0.691], ["H", "2i", 0.3325, 0.0538, 0.5721], ["H", "2i", 0.4073, 0.7078, 0.441], ["H", "2i", 0.4404, 0.7942, 0.3069], ["H", "2i", 0.4893, 0.3071, 0.9646], ["O", "2i", 0.1371, 0.9011, 0.29], ["O", "2i", 0.4361, 0.2283, 0.2828], ["N", "2i", 0.3984, 0.2964, 0.6737]], "relaxed_in": "r²SCAN+rVV10", "starting_structure": "a measured one from the Crystallography Open Database"}, "values": {"r²SCAN_gap_without_the_coupling_eV": 2.8, "r²SCAN_gap_with_the_coupling_eV": 2.8, "valence_top_at": "zone-boundary point k = (0.5, −0.5, 0.5)", "conduction_bottom_at": "zone-boundary point k = (0, 0.5, −0.5)", "valence_spin_splitting_meV": 0, "valence_spin_splitting_coefficient_α_eV_Å": 0, "conduction_spin_splitting_meV": 0, "conduction_spin_splitting_coefficient_α_eV_Å": 0}, "ground_state": {"method": "r²SCAN+rVV10", "program": "dft", "energy_above_hull_meV_per_atom": 140, "magnetic_order": "none"}, "notes_on_the_results": {"notes": ["Without the coupling, neither edge is a threefold level that lies clear of the other bands, so no split-off energy is given.", "The remaining notes are on the crystal's structure and ground state.", "Its volume ends 7% smaller than in the measured structure from which it began. The calculation leaves out thermal and zero-point expansion."]}, "run_times": {"this_property": ["r²SCAN single point, 2 runs (54 atoms): 7 s (24 k-points) and 13 s (96 k-points) on 16 vCPUs.", "r²SCAN single point with band energies, 2 runs (54 atoms, 24 k-points): 13 s (bands at 68 k-points) and 16 s (bands at 14 k-points) on 16 vCPUs.", "r²SCAN+SOC single point with band energies (54 atoms, 24 k-points, with a search for the band edges over many further k-points): 28 s on 16 vCPUs (AMD EPYC).", "Together these used 21 vCPU-minutes."]}}